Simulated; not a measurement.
{"formula": "Tc2Br8F", "space_group": "P-1", "property": "orbital make-up of the electronic states", "method": {"name": "r²SCAN+rVV10, with Löwdin's projections of the states", "program": "our DFT code", "known_error": "In our tests on 61 crystals, our DFT code and VASP agreed within 0.05 eV on a centre and 1 point on a share nine times in ten, but another choice of orbitals often changes a share by 10 to 60% of itself, and typically moves a centre by 0.1 eV, or by 0.3 for an early metal's d and 0.7 for a metal's p."}, "notes": ["Our DFT code projects the states on free atoms' orbitals, made orthogonal by Löwdin's method, and our own script averages over energy, so counts and shares are approximate.", "A shell's centre is the mean energy of the middle 80% of its filled states, over all its element's atoms, and its marks are the means around their 10% and 90% points. Its count includes its share of the bonds, so a formally empty shell has one too.", "What a shell has below the lowest energy that is counted, as in the 2s bands of N, O and F, is left out, so its count can be short.", "Energies are from the Fermi level, and states are counted down to −12 eV. A shell may have gaps between its marks, so its centre is a mean and needn't be a level. Weight in a distant band can pull a mark far out, and the centre too.", "Densities of states are of both spins, and are converged to about 5%, except beside narrow peaks and in dips. Those at the Fermi level are averaged over about 0.1 eV, so beside a steep edge they take in its tail.", "The rest of the states lies in shells that aren't named, such as most elements' outer s, or in no orbital, as between the atoms. Most metals' empty p shells aren't projected on, so their neighbours' counts and shares take in part of that weight.", "These states are calculated without spin–orbit coupling, which would split Br 4p.", "The remaining notes are on the crystal's structure and ground state.", "Without a U, r²SCAN+rVV10 can turn an insulating oxide or halide with moments into a metal.", "r²SCAN+rVV10 can give a metal moments that are too large, or that the real one lacks, and can choose the wrong order."], "caution": "The crystal's structure or ground state is in some doubt; see the notes after the results.", "structure": {"cell": {"a": 6.716, "b": 6.982, "c": 7.278, "alpha": 104.38, "beta": 108.96, "gamma": 90.49}, "sites": [["Tc", "2i", 0.0891, 0.7203, 0.9372], ["Br", "2i", 0.1754, 0.3705, 0.882], ["Br", "2i", 0.2188, 0.3588, 0.3706], ["Br", "2i", 0.3198, 0.8142, 0.7781], ["Br", "2i", 0.3527, 0.8166, 0.275], ["F", "1a", 0, 0, 0]], "relaxed_in": "r²SCAN+rVV10", "starting_structure": "a calculated one from the Alexandria database"}, "values": {"filled_shells": {"Tc 4d": {"electrons_per_atom": 5.2, "centre_eV": -3.16, "lower_mark_eV": -5.3, "upper_mark_eV": -0.7}, "Br 4p": {"electrons_per_atom": 5.2, "centre_eV": -2.29, "lower_mark_eV": -4.3, "upper_mark_eV": -0.7}, "F 2p": {"electrons_per_atom": 5.6, "centre_eV": -5.67, "lower_mark_eV": -7.5, "upper_mark_eV": -2.7}}, "states_at_the_fermi_level_per_eV_per_atom": 0.44, "mean_states_per_eV_per_atom_in_ranges_from_the_fermi_level": {"−1.5 to 0 eV": 1.07, "−0.3 to 0 eV": 0.43, "0 to 0.3 eV": 0.3, "0 to 1.5 eV": 0.29}, "shares_at_the_fermi_level_percent": {"Br 4p": 73, "Tc 4d": 27, "the rest": 1}, "states_at_the_fermi_level_per_eV_per_atom_of_its_element": {"Tc 4d": 0.64, "Br 4p": 0.44, "F 2p": 0.009}}, "ground_state": {"method": "r²SCAN+rVV10", "program": "our DFT code", "energy_above_hull_meV_per_atom": 55, "magnetic_order": "ferromagnetic", "kind_of_order_is_decided_in_this_method": false}, "notes_on_the_results": {"notes": ["Within 1.5 eV of the Fermi level the density of states, per eV and atom and averaged over about 0.1 eV, is highest (1.55) at −1.00 eV. It stays above half of that from −2.68 to −0.43 eV, which reaches beyond those 1.5 eV. Unaveraged, it is under 0.002, as in a gap or a very light band, from about +0.28 to +0.88 eV.", "The remaining notes are on the crystal's structure and ground state.", "The crystal's relaxation began in space group C2/m with 11 atoms in the primitive cell, and didn't keep that symmetry.", "The magnetic order is undecided, since an order that lay near or below parallel spins in rougher runs has no final run on this structure.", "The ground state's Fermi level lies about 0.3 eV below a gap of about 0.6 eV, with 1 hole between them for every 11 atoms."]}, "run_times": {"this_property": ["Our DFT code, r²SCAN+rVV10 single point with density of states (22 atoms, 120 k-points, 528-point k-mesh for the density of states, spin-polarised): 8.7 min on 16 vCPUs (Intel Xeon)."]}}